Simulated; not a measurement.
{"series": "As in place of Si at the grain boundaries of NiSi2 (fluorite)", "what_changes": "the boundary", "about": "These values are gathered from the members' own records, and the series may have further members that aren't given here. A pair of members is compared in the methods that have both. The methods disagree on it if two put it in opposite orders, each by more than any stated margin, and it's otherwise too close to tell if one is within that margin. Signs are counted likewise. A percentage is null where the mean size is within the margin. Agreement between methods doesn't show that they're right.", "quantities": [{"quantity": "segregation energy, in eV: the guest's lowest form at the boundary less its lowest in the bulk, so negative where it's bound", "methods_and_checks": ["r²SCAN relaxations, from a learned potential's search, with the other methods as single points on those structures, scaled to their own lattices. They're at 0 K, with one guest in a small periodic cell. A guest is kept to its named sort of site, in the bulk too, though it may prefer another. In our tests on 6 cases in conducting compounds, twice the area moved the lowest segregation energy by 0.03 eV on average (3% of the mean size, and at most 0.05 eV), and the change in the work of separation by 0.02 eV on average (2% of the mean size, and at most 0.03 eV). Harder searches on other potentials found a form over 0.05 eV lower, in the bulk or at the boundary, in 1 of 20 random cases, and on the faces in 1 of 20. The wider cells were of NiAl, RuAl and TiN, the searches were in those, ZrN and TaN, and neither had a silicide or an antisite. Too few measurements could be compared to pass or fail our segregation energies in conducting compounds. Against the only one, a loosely measured free energy in NiAl, r²SCAN bound the guest too strongly, by 438% of the measured size."], "members": [{"member": "Σ3 (111)[1-10] symmetric tilt boundary", "r²SCAN": -1.09, "PBEsol": -0.93, "RPBE": -0.86}, {"member": "Σ11 (113)[1-10] symmetric tilt boundary", "r²SCAN": -0.58, "PBEsol": -0.49, "RPBE": -0.45}, {"member": "Σ5 (310)[001] symmetric tilt boundary", "r²SCAN": -0.65, "PBEsol": -0.53, "RPBE": -0.49}, {"member": "Σ5 (210)[001] symmetric tilt boundary", "r²SCAN": -0.7, "PBEsol": -0.56, "RPBE": -0.52}], "agreement": {"margin": 0.05, "all methods": {"on_each_member's_sign": {"agree": 4, "disagree": 0}, "on_each_pair's_order": {"agree": 4, "disagree": 0, "too_close_to_tell": 2}}, "PBEsol against r²SCAN": {"on_each_member's_sign": {"agree": 4, "disagree": 0}, "on_each_pair's_order": {"agree": 4, "disagree": 0, "too_close_to_tell": 2}, "mean_difference": 0.127, "mean_absolute_difference_as_percent_of_the_mean_size": 16.9, "mean_absolute_difference_in_changes_between_members_as_percent_of_their_mean_size": 14.6}, "RPBE against r²SCAN": {"on_each_member's_sign": {"agree": 4, "disagree": 0}, "on_each_pair's_order": {"agree": 4, "disagree": 0, "too_close_to_tell": 2}, "mean_difference": 0.175, "mean_absolute_difference_as_percent_of_the_mean_size": 23.2, "mean_absolute_difference_in_changes_between_members_as_percent_of_their_mean_size": 20.3}}}, {"quantity": "change in the ideal work of separation, in eV for each guest, when the boundary is parted into two free faces, with the guest in its lowest form on or just under either face", "methods_and_checks": ["r²SCAN relaxations, from a learned potential's search, with the other methods as single points on those structures, scaled to their own lattices. They're at 0 K, with one guest in a small periodic cell. A guest is kept to its named sort of site, in the bulk too, though it may prefer another. In our tests on 6 cases in conducting compounds, twice the area moved the lowest segregation energy by 0.03 eV on average (3% of the mean size, and at most 0.05 eV), and the change in the work of separation by 0.02 eV on average (2% of the mean size, and at most 0.03 eV). Harder searches on other potentials found a form over 0.05 eV lower, in the bulk or at the boundary, in 1 of 20 random cases, and on the faces in 1 of 20. The wider cells were of NiAl, RuAl and TiN, the searches were in those, ZrN and TaN, and neither had a silicide or an antisite. Too few measurements could be compared to pass or fail our changes to cohesion in conducting compounds. r²SCAN had the right sign for 0 of 2 guests that mechanical tests find to strengthen NiAl's boundaries, or for 2 of 2 with the guest left where the cut finds it. No other compound was checked."], "members": [{"member": "Σ3 (111)[1-10] symmetric tilt boundary", "r²SCAN": -0.12, "PBEsol": -0.07, "RPBE": -0.11}, {"member": "Σ11 (113)[1-10] symmetric tilt boundary", "r²SCAN": -0.99, "PBEsol": -0.88, "RPBE": -0.86}, {"member": "Σ5 (310)[001] symmetric tilt boundary", "note": "So its faces are metastable, and the value of a guest that disturbs them is unsure by up to about 0.9 eV. "}, {"member": "Σ5 (210)[001] symmetric tilt boundary", "r²SCAN": -1.1, "PBEsol": -0.98, "RPBE": -1.0}]}]}